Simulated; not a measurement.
{"formula": "Nb2Pt9Cu", "space_group": "P4/mmm", "property": "optical response and colour of a metal", "method": {"name": "r²SCAN", "program": "dft", "known_error": "In our tests on 21 metals, its reflectance near 633 nm missed the measured one by 4 percentage points in the median, but by 19 to 28 in copper, TiN and AuAl₂, and in an earlier test by 38 in VN."}, "notes": ["The spectrum is that of independent particles, without local fields or spin–orbit coupling. The free electrons' damping isn't calculated, but taken as 0.1 eV. The transitions between bands are smeared by 0.1 eV, and their lifetimes, which would smooth peaks and dips, are left out.", "A reflectance is a flat surface's at normal incidence, and the colour is that of its mirror reflection in daylight. They and ε are means over polarisations. The film is free-standing and has that mean ε, and the sunlight is AM1.5G. The sphere is far smaller than the wavelength, and a value for a range is a mean over photon energy. The dip is the lowest clear local minimum from 390 to 750 nm, and its place is only rough.", "The lowest plasmon is taken as the first energy at which ε₁ rises through zero with an ε₂ under 2, or under 5 if that zero is sharp."], "values": {"unscreened_plasma_energy_of_free_electrons_eV": 2.81, "polarisation_of_plasmon_and_onset": "none, as they are those of the mean ε", "lowest_plasmon_eV": null, "interband_onset_eV": null, "reflectance_percent": {"450 nm": 62, "550 nm": 65, "633 nm": 63, "650 nm": 63}, "permittivity_at_633_nm": {"ε1": 9.3, "ε2": 44}, "dip_in_reflectance": {"wavelength_nm": 480, "reflectance_percent": 60}, "interband_ε2": {"0.5 eV": 36, "0.75 eV": 43, "1 eV": 56, "1.25 eV": 53, "1.5 eV": 47, "2 eV": 45, "3 eV": 27, "5 eV": 7.3}, "colour_CIELAB": {"L*": 84, "a*": 0, "b*": 2, "C*": 2}, "sunlight_absorbed_by_an_opaque_piece_percent": 37, "daylight_through_a_10_nm_film_percent": 10, "width_of_hyperbolic_range_eV": 0.0, "absorption_of_a_small_sphere_in_water_um2_per_um3": {"400 to 700 nm": 7.9, "700 to 1350 nm": 2.5}, "mean_interband_ε2_from_800_to_2500_nm": 48}, "structure": {"cell": {"a": 3.958, "c": 11.692}, "sites": [["Nb", "2g", 0, 0, 0.3221], ["Pt", "1c", 0.5, 0.5, 0], ["Pt", "2e", 0, 0.5, 0.5], ["Pt", "2h", 0.5, 0.5, 0.3338], ["Pt", "4i", 0, 0.5, 0.1657], ["Cu", "1a", 0, 0, 0]], "relaxed_in": "r²SCAN", "starting_structure": "a calculated one from the Alexandria database"}, "ground_state": {"method": "r²SCAN", "program": "dft", "energy_above_hull_meV_per_atom": 11, "magnetic_order": "none"}, "notes_on_the_results": {"notes": ["The mean ε₁ first rises through zero at 0.35 eV, but with an ε₂ of 61 that is too damped to count as a plasmon. The mean ε has no plasmon up to 24 eV.", "Up to 8 eV, the mean ε₂ of the transitions between bands has a local peak of 55 at 1.1 eV. It is already over 1 at 0.3 eV, the lowest energy that is looked at, so no onset is given.", "The absorption of a small sphere of it in water has no strong, clear peak between 0.5 and 5 eV, but rises to 68 μm² per μm³ by 5 eV. The sphere's plasmon needs ε₁ near −3.5 and a small ε₂.", "From 2.46 eV to 2.65 eV, ε₁ is negative for one polarisation and positive for another, and that is the widest of several such stretches. But to count as hyperbolic it has to be larger in size than ε₂ in both, and no such range is 0.05 eV wide. Within that stretch it comes nearest at 2.51 eV, where ε is −2.0 + 28i across c and 2.1 + 29i along c."]}, "run_times": {"this_property": ["r²SCAN single point with independent-particle optics (12 atoms, 324 k-points, 162-point k-mesh for the optics, 215 bands, k·p interpolation between the k-points): 3.2 min on 4 vCPUs (AMD EPYC)."]}}